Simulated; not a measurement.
{"formula": "SrTiGeO5", "space_group": "P2_1/c", "property": "Seebeck coefficient against doping and temperature", "of": {"carriers": "electrons"}, "method": {"name": "Boltzmann equation at a constant relaxation time, on r²SCAN's bands with spin–orbit coupling", "program": "The DFT code and BoltzTraP2 26.3.1", "known_error": "In our only tests with gaps over 1 eV in r²SCAN, on three oxides and TiCoSb, whose gaps reach 2.2 eV, it fell short of all 14 measured coefficients, typically by a third. Our checks add no k-points between the lines that a note describes, so a value can occasionally be off by several times what they show, above all where many bands cross near an edge, as in a supercell."}, "notes": ["Each mass is that of one parabolic band with as many electrons and the same conductivity or Seebeck coefficient.", "The values without an axis are for grains of all orientations side by side. In so low a symmetry the axes are the conductivity's principal ones, which are found anew at each doping and temperature.", "While one sign of carrier conducts, the coefficient depends on how the relaxation time changes with energy, and not on its length. The second set of values has scattering in proportion to the density of states, which in doped crystals missed measurements by more, nearly always falling short, and sometimes had the wrong sign.", "Doping only moves the Fermi level in the static crystal's bands, which is crude at 10²¹ per cm³. Phonon drag and polarons are left out, and whether the crystal can be so doped or so heated isn't calculated.", "The remaining notes are on the crystal's structure and ground state.", "In a wide-gap oxide of Ti, V, Nb, Ta, Mo or W, the gap in r²SCAN is typically 0 to 15% below the measured edge of absorption, by our tests."], "caution": "Some of these results are doubtful; see the notes after them.", "values": {"net_doping_per_cm3": [1e+18, 1e+19, 1e+20, 1e+21], "seebeck_coefficient_microvolt_per_K": {"300 K": [-564, -368, -192, -79], "600 K": [-694, -497, -305, -142], "900 K": [-771, -573, -377, -198]}, "seebeck_coefficient_with_scattering_by_density_of_states_microvolt_per_K": {"300 K": [-484, -288, -108, -20], "600 K": [-595, -397, -205, -53], "900 K": [-669, -470, -275, -101]}, "seebeck_coefficient_by_axis_microvolt_per_K": {"best conducting": {"300 K": [-575, -380, -203, -84], "600 K": [-704, -506, -313, -144], "900 K": [-778, -580, -384, -203]}, "second": {"300 K": [-554, -358, -183, null], "600 K": [-690, -492, -301, -143], "900 K": [-763, -565, -369, -189]}, "third": {"300 K": [-539, -342, -161, -43], "600 K": [-658, -460, -268, -122], "900 K": [-744, -546, -351, -182]}}, "conductivity_over_relaxation_time_1e18_per_ohm_m_s": {"300 K": [0.017, 0.17, 1.6, 11], "600 K": [0.012, 0.12, 1.2, 9.2], "900 K": [0.0088, 0.088, 0.86, 7.4]}, "conductivity_over_relaxation_time_by_axis_1e18_per_ohm_m_s": {"best conducting": {"300 K": [0.03, 0.3, 2.8, 23], "600 K": [0.023, 0.23, 2.2, 18], "900 K": [0.017, 0.17, 1.7, 15]}, "second": {"300 K": [0.013, 0.13, 1.2, null], "600 K": [0.0088, 0.088, 0.84, 6.5], "900 K": [0.0063, 0.063, 0.61, 5.2]}, "third": {"300 K": [0.0085, 0.083, 0.72, 3.1], "600 K": [0.0045, 0.045, 0.41, 2.6], "900 K": [0.0028, 0.028, 0.27, 2.1]}}, "fermi_level_above_the_conduction_band_bottom_eV": {"300 K": [-0.1, -0.04, 0.03, 0.14], "600 K": [-0.28, -0.16, -0.04, 0.11], "900 K": [-0.5, -0.32, -0.14, 0.06]}, "conductivity_mass_in_electron_masses": {"300 K": [1.6, 1.6, 1.8, 2.5], "600 K": [2.3, 2.3, 2.4, 3.1], "900 K": [3.2, 3.2, 3.3, 3.8]}, "seebeck_mass_in_electron_masses": {"300 K": [1.7, 1.7, 1.9, 2.7], "600 K": [2.4, 2.4, 2.5, 2.8], "900 K": [2.9, 2.9, 2.9, 3.1]}, "highest_power_factor_over_relaxation_time_1e10_W_per_m_K2_s": {"300 K": 7.8, "600 K": 19, "900 K": 29}, "doping_at_that_power_factor_per_cm3": {"300 K": 6e+20, "600 K": 9e+20, "900 K": 1e+21}, "seebeck_coefficient_at_that_power_factor_microvolt_per_K": {"300 K": -103, "600 K": -151, "900 K": -198}, "gap_of_these_bands_eV": 3.37}, "structure": {"cell": {"a": 6.801, "b": 9.08, "c": 7.228, "beta": 113.48}, "sites": [["Sr", "4e", 0.2529, 0.0792, 0.2453], ["Ti", "4e", 0.2491, 0.7476, 0.988], ["Ge", "4e", 0.2489, 0.0635, 0.7482], ["O", "4e", 0.0546, 0.1842, 0.5843], ["O", "4e", 0.1499, 0.5457, 0.393], ["O", "4e", 0.2516, 0.6911, 0.7504], ["O", "4e", 0.3461, 0.5439, 0.1008], ["O", "4e", 0.4438, 0.1819, 0.9162]], "relaxed_in": "r²SCAN", "starting_structure": "a calculated one from the Materials Project"}, "ground_state": {"method": "r²SCAN", "program": "dft", "energy_above_hull_meV_per_atom": 0, "magnetic_order": "none"}, "notes_on_the_results": {"notes": ["The bands have a gap of 3.37 eV, against a gap of 3.37 eV without spin–orbit coupling.", "Within 0.3 eV of their bottom, the conduction bands have minima at Γ (one valley), at the zone-boundary point k = (0.5, 0.5, 0) (one valley, 0.13 eV higher), at Γ (one valley, 0.27 eV higher) and at the zone-boundary point k = (0, 0, 0.5) (one valley, 0.30 eV higher). Here k is in the reciprocal axes of the conventional cell. Valleys with a barrier of under 15 meV between them count as one. Where two bands cross, the interpolation can make the crossing look like a valley.", "The sums count the calculated bands' states within 1.2 eV of the band edges, with BoltzTraP2's limit on the Fermi function's argument (fd._FD_XMAX) set to 60. For the second set, our script finds the mean squared velocity at each energy in bins of 0.005 meV, on up to eight randomly shifted k-meshes.", "BoltzTraP2 interpolated the bands from 702 k-points that symmetry leaves distinct, and misses further points near the edges by about 3 meV. The crystal's lattice planes lie up to 9.1 Å apart, so each k-point near a band edge was put on a line of 16 across the zone, at right angles to those planes. As a check, the sums were repeated with lines of half as many, and with a Fourier series that is smoother from one line to the next, each time with other random shifts. That changes the given tables of Seebeck coefficients and conductivities by 5% or less, with a coefficient's size taken as at least 86 μV/K and at most 500. Any that it changes by over 5%, or doesn't give, is null, as is an axis's coefficient wherever its conductivity is. So is any mass or power factor that rests on one, or itself changes by over 10%, or whose best doping isn't settled.", "The highest power factor is sought among the dopings of 10¹⁷ to 10²¹ per cm³ that give the coefficient the carriers' own sign, and leave the Fermi level within 0.5 eV of the gap. At 900 K it is still rising at one of those limits."]}, "run_times": {"this_property": ["r²SCAN+SOC single point with band energies, 4 runs (32 atoms, 24 k-points): from 20 s (bands at 5 k-points) to 91 s (bands at 85 k-points) on 16 vCPUs (AMD EPYC), summing to 4.1 min.", "r²SCAN+SOC single point with band energies, 4 runs (32 atoms, 24 k-points): from 3.3 min (bands at 133 k-points) to 8.7 min (bands at 134 k-points) on 16 vCPUs (Intel Xeon), summing to 22 min.", "BoltzTraP2, band interpolation and Boltzmann transport, 3 runs (32 atoms, 32 bands): from 36 s (388 irreducible k-points) to 37 s (702 irreducible k-points) on 4 vCPUs (AMD EPYC), summing to 1.8 min.", "BoltzTraP2, band interpolation and search for valleys (32 atoms, 32 bands, 174 irreducible k-points): 3 s on 4 vCPUs (Intel Xeon).", "Together these used 7.0 vCPU-hours."]}}